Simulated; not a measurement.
{"formula": "LiTa3O8", "space_group": "C2/c", "property": "Seebeck coefficient against doping and temperature", "of": {"carriers": "holes"}, "method": {"name": "Boltzmann equation at a constant relaxation time, on r²SCAN's bands with spin–orbit coupling", "program": "The DFT code and BoltzTraP2 26.3.1"}, "notes": ["BoltzTraP2 interpolated the bands from 165 k-points that symmetry leaves distinct, and misses further points near the edges by about 2 meV.", "Each mass is that of one parabolic band with as many holes and the same conductivity or Seebeck coefficient.", "The values without an axis are for grains of all orientations side by side. In so low a symmetry the axes are the conductivity's principal ones, which are found anew at each doping and temperature.", "While one sign of carrier conducts, the coefficient depends on how the relaxation time changes with energy, and not on its length. The second set of values has scattering in proportion to the density of states, which in doped crystals missed measurements by more, nearly always falling short, and sometimes had the wrong sign.", "Doping only moves the Fermi level in the static crystal's bands, which is crude at 10²¹ per cm³. Phonon drag and polarons are left out, and whether the crystal can be so doped or so heated isn't calculated.", "The remaining notes are on the crystal's structure and ground state.", "In a wide-gap oxide of Ti, V, Nb, Ta, Mo or W, the gap in r²SCAN is typically 0 to 15% below the measured edge of absorption, by our tests."], "caution": "Some of these results are doubtful; see the notes after them.", "values": {"net_doping_per_cm3": [1e+18, 1e+19, 1e+20, 1e+21], "seebeck_coefficient_microvolt_per_K": {"300 K": [636, 439, 248, 100], "600 K": [749, 551, 354, 172], "900 K": [808, 610, 412, 221]}, "seebeck_coefficient_with_scattering_by_density_of_states_microvolt_per_K": {"300 K": [564, 366, 173, 16], "600 K": [667, 469, 272, 88], "900 K": [732, 534, 336, 144]}, "seebeck_coefficient_by_axis_microvolt_per_K": {"best conducting": {"300 K": [616, 418, 226, 76], "600 K": [729, 531, 335, 157], "900 K": [795, 597, 400, 211]}, "second": {"300 K": [667, 470, 280, 129], "600 K": [775, 577, 380, 191], "900 K": [822, 623, 425, 229]}, "third": {"300 K": [688, 490, 296, 117], "600 K": [768, 570, 372, 179], "900 K": [821, 623, 425, 231]}}, "conductivity_over_relaxation_time_1e18_per_ohm_m_s": {"300 K": [0.011, 0.11, 1.1, 7.4], "600 K": [0.0063, 0.063, 0.61, 5.0], "900 K": [0.004, 0.04, 0.4, 3.5]}, "conductivity_over_relaxation_time_by_axis_1e18_per_ohm_m_s": {"best conducting": {"300 K": [0.022, 0.22, 2.0, 11], "600 K": [0.01, 0.1, 0.99, 7.5], "900 K": [0.0061, 0.061, 0.6, 5.2]}, "second": {"300 K": [0.0076, 0.076, 0.75, 6.7], "600 K": [0.0054, 0.054, 0.54, 4.8], "900 K": [0.0038, 0.038, 0.38, 3.5]}, "third": {"300 K": [0.0043, 0.043, 0.44, 4.3], "600 K": [0.0032, 0.032, 0.31, 2.8], "900 K": [0.0022, 0.022, 0.21, 2.0]}}, "fermi_level_below_the_valence_band_top_eV": {"300 K": [-0.13, -0.07, -0.01, 0.08], "600 K": [-0.34, -0.22, -0.1, 0.03], "900 K": [-0.57, -0.4, -0.22, -0.03]}, "conductivity_mass_in_electron_masses": {"300 K": [2.5, 2.5, 2.6, 3.8], "600 K": [4.5, 4.5, 4.6, 5.6], "900 K": [7.0, 7.0, 7.1, 7.9]}, "seebeck_mass_in_electron_masses": {"300 K": [3.0, 3.0, 3.1, 3.6], "600 K": [3.6, 3.6, 3.6, 3.7], "900 K": [3.8, 3.8, 3.8, 3.8]}, "highest_power_factor_over_relaxation_time_1e10_W_per_m_K2_s": {"300 K": 8.4, "600 K": 15, "900 K": 17}, "doping_at_that_power_factor_per_cm3": {"300 K": 4e+20, "600 K": 9e+20, "900 K": 1e+21}, "seebeck_coefficient_at_that_power_factor_microvolt_per_K": {"300 K": 148, "600 K": 178, "900 K": 221}, "gap_of_these_bands_eV": 3.9}, "structure": {"cell": {"a": 9.429, "b": 11.566, "c": 5.045, "beta": 90.94}, "sites": [["Li", "4e", 0, 0.1572, 0.25], ["Ta", "4e", 0, 0.6692, 0.25], ["Ta", "8f", 0.2406, 0.0868, 0.7463], ["O", "8f", 0.1166, 0.3219, 0.0754], ["O", "8f", 0.1167, 0.1969, 0.6048], ["O", "8f", 0.1325, 0.4365, 0.5817], ["O", "8f", 0.1461, 0.0491, 0.064]], "relaxed_in": "r²SCAN", "starting_structure": "a measured one from the Crystallography Open Database"}, "ground_state": {"method": "r²SCAN", "program": "dft", "energy_above_hull_meV_per_atom": 0, "magnetic_order": "none"}, "notes_on_the_results": {"notes": ["The bands have a gap of 3.90 eV, against a gap of 3.93 eV without spin–orbit coupling.", "Within 0.3 eV of their top, the valence bands have maxima at Γ (one valley), at a point near k = (0.54, 0, 0.08) (2 valleys, 0.06 eV lower), at Γ (one valley, 0.09 eV lower), at a point near k = (0.58, 0, 0.38) (2 valleys, 0.25 eV lower) and further off at other points. Here k is in the reciprocal axes of the conventional cell. Valleys with a barrier of under 15 meV between them count as one.", "The highest power factor is sought among the dopings of 10¹⁷ to 10²¹ per cm³ that give the coefficient the carriers' own sign, and leave the Fermi level within 0.5 eV of the gap. At 900 K it is still rising at one of those limits.", "The remaining notes are on the crystal's structure and ground state.", "The crystal's relaxation moved far from the starting structure."], "on_the_method": {"known_error": "In our only tests with gaps over 1 eV in r²SCAN, on three oxides and TiCoSb, whose gaps reach 2.2 eV, it fell short of all 14 measured coefficients, typically by a third."}}, "run_times": {"this_property": ["r²SCAN+SOC single point with band energies, 3 runs (24 atoms, 36 k-points): from 16 s (bands at 12 k-points) to 57 s (bands at 141 k-points) on 16 vCPUs (AMD EPYC), summing to 1.7 min.", "BoltzTraP2, band interpolation and Boltzmann transport (24 atoms, 21 bands, 165 irreducible k-points): 7 s on 4 vCPUs (Intel Xeon).", "BoltzTraP2, band interpolation and search for valleys (24 atoms, 21 bands, 165 irreducible k-points): 3 s on 4 vCPUs (Intel Xeon).", "Together these used 28 vCPU-minutes."]}}